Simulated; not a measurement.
{"formula": "Y2Cu3AgGe4", "space_group": "P-4m2", "property": "plasma frequency and Fermi velocity", "method": {"name": "r²SCAN", "program": "The DFT code and BoltzTraP2 26.3.1", "known_error": "In our tests on 28 metals, its plasma frequencies missed the measured ones by 13% in the median and were mostly too high, most of all in the magnets Fe and FeSn, at 1.7 and 2.6 times the measured."}, "notes": ["BoltzTraP2 interpolated the bands from 5037 irreducible k-points. The sums over the Fermi surface are at 300 K, without spin–orbit coupling. The plasma frequency is Drude's, unscreened. All electrons are taken to have one mean free path λ, which isn't calculated. Correlations that make electrons heavier are left out."], "values": {"plasma_frequency_eV": 4.47, "rms_fermi_velocity_1e5_m_per_s": 6.05, "resistivity_times_mean_free_path_1e-16_ohm_m2": 16.0, "lowest_plasma_frequency_eV": 4.07, "highest_plasma_frequency_eV": 4.66, "resistivity_times_mean_free_path_along_best_axis_1e-16_ohm_m2": 15.0, "resistivity_times_mean_free_path_along_worst_axis_1e-16_ohm_m2": 18.6}, "structure": {"cell": {"a": 4.121, "c": 10.309}, "sites": [["Y", "2g", 0, 0.5, 0.2539], ["Cu", "1a", 0, 0, 0], ["Cu", "2g", 0, 0.5, 0.629], ["Ag", "1b", 0.5, 0.5, 0], ["Ge", "1c", 0.5, 0.5, 0.5], ["Ge", "1d", 0, 0, 0.5], ["Ge", "2g", 0, 0.5, 0.8553]], "relaxed_in": "r²SCAN", "starting_structure": "a calculated one from the Alexandria database"}, "ground_state": {"method": "r²SCAN", "program": "dft", "energy_above_hull_meV_per_atom": 74, "magnetic_order": "none"}, "notes_on_the_results": {"notes": ["The plasma frequency is 4.66 eV in the ab plane and 4.07 along c, with a root mean square of 4.47. On their own k-mesh, these sums have 0.37 states per eV and atom at the Fermi level.", "The resistivity times λ is 15.0 × 10⁻¹⁶ Ω m² in the ab plane and 18.6 along c, with a harmonic mean of 16.0."]}, "run_times": {"this_property": ["r²SCAN single point with band energies (10 atoms, 256 k-points, bands at 50 k-points): 26 s on 4 vCPUs (Intel Xeon).", "r²SCAN single point with band energies, 14 runs (10 atoms, 256 k-points): from 11 s (bands at 126 k-points) to 44 s (bands at 1,259 k-points) on 16 vCPUs (AMD EPYC), summing to 6.8 min.", "BoltzTraP2, band interpolation and Boltzmann transport, 5 runs (10 atoms): from 5 s (4 bands, 50 irreducible k-points) to 31 s (5 bands, 1,887 irreducible k-points) on 4 vCPUs (Intel Xeon), summing to 57 s.", "BoltzTraP2, band interpolation and Boltzmann transport (10 atoms, 5 bands, 5,037 irreducible k-points): 2.0 min on 32 vCPUs (AMD EPYC).", "Together these used 3.0 vCPU-hours."]}}